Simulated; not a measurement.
{"formula": "MnGeN2", "space_group": "Pna2_1", "property": "infrared spectrum", "method": {"name": "r²SCAN, from the harmonic vibrations at Γ and the Born charges, with those charges from Berry phases, and with the electronic permittivity in HSE06", "program": "dft", "known_error": "In our tests of r²SCAN on 200 measured infrared and Raman lines of 41 crystals, half of the frequencies were within 1.6% and nine in ten within 7%, soft ones worst, but no intensity was compared with a measurement; none of those tests was on a magnet."}, "notes": ["By symmetry, the optical modes are 12A2, seen in Raman spectra alone; and 11A1 + 11B1 + 11B2, seen in both Raman and infrared spectra.", "Only a few kinds of bond are examined in naming a mode's motion, so it may also stretch others.", "The lines are at their harmonic, transverse frequencies. Stability away from Γ wasn't calculated. Intensities are areas, averaged over directions and for a mole of the formula as it's written. A relative one has the largest as 100, and is null where symmetry forbids the line. Brackets give the direction of the field that is absorbed. Only the main shares of the kinetic energy are given.", "The remaining notes are on the crystal's structure and ground state.", "A real form can lie above another if it is made at high pressure or temperature. DFT can also misrank two forms, as r²SCAN puts rutile above anatase, and hcp Co above bcc.", "r²SCAN can choose the wrong magnetic order, or give one to a crystal that really has none."], "caution": "Some of these results are doubtful; see the notes after them.", "values": {"infrared_active_lines": 33, "strongest_line_cm-1": 588, "its_intensity_km_per_mol": 687, "total_intensity_km_per_mol": 3519, "highest_polar_longitudinal_frequency_cm-1": 801, "lines": [{"frequency_cm-1": 122, "symmetry": "A2", "relative_intensity": null, "raman_active": true, "kinetic_energy": "Mn 58%, Ge 28%"}, {"frequency_cm-1": 128, "symmetry": "A1 (∥ c)", "relative_intensity": 0, "raman_active": true, "kinetic_energy": "Mn 56%, Ge 32%"}, {"frequency_cm-1": 131, "symmetry": "B1 (∥ a)", "relative_intensity": 0, "raman_active": true, "kinetic_energy": "Mn 58%, Ge 28%"}, {"frequency_cm-1": 149, "symmetry": "B1 (∥ a)", "relative_intensity": 0, "raman_active": true, "kinetic_energy": "Mn 72%, Ge 21%"}, {"frequency_cm-1": 151, "symmetry": "B2 (∥ b)", "relative_intensity": 0, "raman_active": true, "kinetic_energy": "Mn 77%, Ge 16%"}, {"frequency_cm-1": 154, "symmetry": "A2", "relative_intensity": null, "raman_active": true, "kinetic_energy": "Mn 57%, Ge 33%"}, {"frequency_cm-1": 163, "symmetry": "A1 (∥ c)", "relative_intensity": 0, "raman_active": true, "kinetic_energy": "Mn 82%"}, {"frequency_cm-1": 175, "symmetry": "A2", "relative_intensity": null, "raman_active": true, "kinetic_energy": "Mn 83%"}, {"frequency_cm-1": 185, "symmetry": "A1 (∥ c)", "relative_intensity": 0, "raman_active": true, "kinetic_energy": "Ge 58%, Mn 35%"}, {"frequency_cm-1": 186, "symmetry": "B2 (∥ b)", "relative_intensity": 0, "raman_active": true, "kinetic_energy": "Mn 93%"}, {"frequency_cm-1": 192, "symmetry": "A2", "relative_intensity": null, "raman_active": true, "kinetic_energy": "Ge 54%, Mn 40%"}, {"frequency_cm-1": 207, "symmetry": "B1 (∥ a)", "relative_intensity": 0, "raman_active": true, "kinetic_energy": "Mn 57%, Ge 39%"}, {"frequency_cm-1": 223, "symmetry": "A1 (∥ c)", "relative_intensity": 2, "raman_active": true, "kinetic_energy": "Mn 52%, Ge 44%"}, {"frequency_cm-1": 233, "symmetry": "B2 (∥ b)", "relative_intensity": 0, "raman_active": true, "kinetic_energy": "Ge 50%, Mn 46%"}, {"frequency_cm-1": 261, "symmetry": "B1 (∥ a)", "relative_intensity": 0, "raman_active": true, "kinetic_energy": "Ge 56%, Mn 35%"}, {"frequency_cm-1": 264, "symmetry": "A2", "relative_intensity": null, "raman_active": true, "kinetic_energy": "Ge 52%, Mn 38%"}, {"frequency_cm-1": 299, "symmetry": "B2 (∥ b)", "relative_intensity": 3, "raman_active": true, "kinetic_energy": "Ge 72%, Mn 22%"}, {"frequency_cm-1": 299, "symmetry": "A1 (∥ c)", "relative_intensity": 2, "raman_active": true, "kinetic_energy": "Ge 75%, Mn 21%"}, {"frequency_cm-1": 315, "symmetry": "B2 (∥ b)", "relative_intensity": 0, "raman_active": true, "kinetic_energy": "Ge 79%, Mn 16%"}, {"frequency_cm-1": 317, "symmetry": "A2", "relative_intensity": null, "raman_active": true, "kinetic_energy": "Ge 89%"}, {"frequency_cm-1": 329, "symmetry": "B1 (∥ a)", "relative_intensity": 0, "raman_active": true, "kinetic_energy": "Ge 69%, Mn 25%"}, {"frequency_cm-1": 425, "symmetry": "A2", "relative_intensity": null, "raman_active": true, "kinetic_energy": "N 87%"}, {"frequency_cm-1": 441, "symmetry": "B1 (∥ a)", "relative_intensity": 30, "raman_active": true, "kinetic_energy": "N 87%"}, {"frequency_cm-1": 444, "symmetry": "A1 (∥ c)", "relative_intensity": 18, "raman_active": true, "kinetic_energy": "N 89%"}, {"frequency_cm-1": 447, "symmetry": "A1 (∥ c)", "relative_intensity": 43, "raman_active": true, "kinetic_energy": "N 88%"}, {"frequency_cm-1": 468, "symmetry": "B1 (∥ a)", "relative_intensity": 47, "raman_active": true, "kinetic_energy": "N 89%"}, {"frequency_cm-1": 470, "symmetry": "B2 (∥ b)", "relative_intensity": 24, "raman_active": true, "kinetic_energy": "N 94%"}, {"frequency_cm-1": 487, "symmetry": "B2 (∥ b)", "relative_intensity": 13, "raman_active": true, "kinetic_energy": "N 89%"}, {"frequency_cm-1": 503, "symmetry": "A2", "relative_intensity": null, "raman_active": true, "kinetic_energy": "N 94%"}, {"frequency_cm-1": 546, "symmetry": "A2", "relative_intensity": null, "raman_active": true, "kinetic_energy": "N 88%", "motion": "stretches Ge–N"}, {"frequency_cm-1": 561, "symmetry": "A1 (∥ c)", "relative_intensity": 82, "raman_active": true, "kinetic_energy": "N 83%, Ge 15%", "motion": "stretches Ge–N"}, {"frequency_cm-1": 565, "symmetry": "B1 (∥ a)", "relative_intensity": 28, "raman_active": true, "kinetic_energy": "N 88%", "motion": "stretches Ge–N"}, {"frequency_cm-1": 580, "symmetry": "A1 (∥ c)", "relative_intensity": 0, "raman_active": true, "kinetic_energy": "N 99%"}, {"frequency_cm-1": 588, "symmetry": "B2 (∥ b)", "relative_intensity": 100, "raman_active": true, "kinetic_energy": "N 85%", "motion": "stretches Ge–N"}, {"frequency_cm-1": 623, "symmetry": "B2 (∥ b)", "relative_intensity": 1, "raman_active": true, "kinetic_energy": "N 94%", "motion": "stretches Ge–N"}, {"frequency_cm-1": 626, "symmetry": "A2", "relative_intensity": null, "raman_active": true, "kinetic_energy": "N 90%", "motion": "stretches Ge–N"}, {"frequency_cm-1": 638, "symmetry": "B1 (∥ a)", "relative_intensity": 0, "raman_active": true, "kinetic_energy": "N 91%", "motion": "stretches Ge–N"}, {"frequency_cm-1": 708, "symmetry": "A1 (∥ c)", "relative_intensity": 0, "raman_active": true, "kinetic_energy": "N 91%", "motion": "stretches Ge–N"}, {"frequency_cm-1": 714, "symmetry": "B1 (∥ a)", "relative_intensity": 48, "raman_active": true, "kinetic_energy": "N 92%", "motion": "stretches Ge–N"}, {"frequency_cm-1": 724, "symmetry": "B2 (∥ b)", "relative_intensity": 27, "raman_active": true, "kinetic_energy": "N 93%", "motion": "stretches Ge–N"}, {"frequency_cm-1": 733, "symmetry": "A2", "relative_intensity": null, "raman_active": true, "kinetic_energy": "N 92%", "motion": "stretches Ge–N"}, {"frequency_cm-1": 741, "symmetry": "A1 (∥ c)", "relative_intensity": 34, "raman_active": true, "kinetic_energy": "N 93%", "motion": "stretches Ge–N"}, {"frequency_cm-1": 761, "symmetry": "A2", "relative_intensity": null, "raman_active": true, "kinetic_energy": "N 95%", "motion": "stretches Ge–N"}, {"frequency_cm-1": 761, "symmetry": "B2 (∥ b)", "relative_intensity": 0, "raman_active": true, "kinetic_energy": "N 100%", "motion": "stretches Ge–N"}, {"frequency_cm-1": 770, "symmetry": "B1 (∥ a)", "relative_intensity": 4, "raman_active": true, "kinetic_energy": "N 95%", "motion": "stretches Ge–N"}]}, "structure": {"cell": {"a": 5.451, "b": 6.61, "c": 5.256}, "sites": [["Mn", "4a", 0.0781, 0.125, 0], ["Ge", "4a", 0.0722, 0.625, 0.0008], ["N", "4a", 0.0625, 0.6048, 0.355], ["N", "4a", 0.1018, 0.1459, 0.3978]], "relaxed_in": "r²SCAN", "starting_structure": "a calculated one from the Materials Project"}, "ground_state": {"method": "r²SCAN", "program": "dft", "energy_above_hull_meV_per_atom": 7, "magnetic_order": "antiferromagnetic"}, "notes_on_the_results": {"notes": ["The field's k-mesh was a little too coarse. So HSE06's response is corrected by half of the change that PBEsol+U shows from that mesh to a converged one, since HSE06's electronic permittivity changed by about that share in our tests. Uncorrected, the mean electronic permittivity is 5.48. In our tests HSE06's electronic permittivity was 5% below the measured one in MnO, and 7 to 25% below PBEsol+U's in four oxides.", "The second strongest line, at 561 cm⁻¹, is 82% as strong as the strongest, so a small error could make them change places.", "The Born charges, as means over directions and each element's atoms, are 1.91 for Mn, 3.31 for Ge and −2.61 for N.", "The remaining notes are on the crystal's structure and ground state.", "The crystal lies 7 meV per atom above another structure of this formula, one from our own calculations in space group I-42d.", "Without a U, the gap in r²SCAN of a compound with moments on an open d shell can be several times too narrow."]}, "run_times": {"this_property": ["r²SCAN finite-difference Γ-point phonons with their ground state (16 atoms, 72 k-points, spin-polarised): 11 min on 16 vCPUs (AMD EPYC).", "r²SCAN single point with Berry-phase polarisation, 25 runs (16 atoms, 180 k-points, spin-polarised): 87 s to 2.5 min each on 16 vCPUs (AMD EPYC), summing to 43 min.", "HSE06 single point (16 atoms, 24 k-points, spin-polarised): 39 s on 16 vCPUs (AMD EPYC).", "HSE06 DFPT permittivity and Born charges with their ground state (16 atoms, 24 k-points, spin-polarised): 30 min on 16 vCPUs (AMD EPYC).", "PBEsol+U single point (16 atoms, 54 k-points, spin-polarised): 19 s on 4 vCPUs (AMD EPYC).", "PBEsol+U single point (16 atoms, 200 k-points, spin-polarised): 19 s on 16 vCPUs (AMD EPYC).", "PBEsol+U single point with band energies, 2 runs (16 atoms, 200 k-points, spin-polarised): 20 s (bands at 10 k-points) and 27 s (bands at 87 k-points) on 16 vCPUs (AMD EPYC).", "PBEsol+U DFPT permittivity and Born charges with their ground state (16 atoms, 24 k-points, spin-polarised): 66 s on 16 vCPUs (AMD EPYC).", "PBEsol+U DFPT permittivity and Born charges with their ground state (16 atoms, 72 k-points, 576-point k-mesh for the field's response in a reduced basis, spin-polarised): 5.2 min on 32 vCPUs (AMD EPYC).", "Together these used 26 vCPU-hours."]}}